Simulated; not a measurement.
{"formula": "TlY3O6", "space_group": "R-3", "property": "orbital make-up of the electronic states", "method": {"name": "r²SCAN, with Löwdin's projections of the states", "program": "our DFT code", "known_error": "In our tests on 61 crystals, our DFT code and VASP agreed within 0.05 eV on a centre and 1 point on a share nine times in ten, but another choice of orbitals often changes a share by 10 to 60% of itself, and typically moves a centre by 0.1 eV, or by 0.3 for an early metal's d and 0.7 for a metal's p."}, "notes": ["Our DFT code projects the states on free atoms' orbitals, made orthogonal by Löwdin's method, and our own script averages over energy, so counts and shares are approximate.", "A shell's centre is the mean energy of the middle 80% of its filled states, over all its element's atoms, and its marks are the means around their 10% and 90% points. Its count includes its share of the bonds, so a formally empty shell has one too.", "What a shell has below the lowest energy that is counted, as in the 2s bands of N, O and F, is left out, so its count can be short.", "Energies are from the valence-band top, and states are counted down to −12 eV, or −17 for Tl 6s. A shell may have gaps between its marks, so its centre is a mean and needn't be a level. Weight in a distant band can pull a mark far out, and the centre too.", "The shares of the highest filled and the lowest empty state are means over any states that are degenerate with them. Those within 0.3 eV can differ, since a flatter band nearby can outweigh that state.", "The rest of the states lies in shells that aren't named, such as most elements' outer s, or in no orbital, as between the atoms. At the lowest empty state it is so large that the named shells are a poor description. Most metals' empty p shells aren't projected on, so their neighbours' counts and shares take in part of that weight.", "The d shell of Y is wide enough to take in part of the neighbours' states, so its weight in the filled states can be too high.", "These states are calculated without spin–orbit coupling, which would split Tl 6p.", "The remaining notes are on the crystal's structure and ground state.", "The gap in r²SCAN is typically 20 to 30% too narrow, by our tests."], "structure": {"cell": {"a": 9.609, "c": 11.24}, "sites": [["Tl", "3a", 0, 0, 0], ["Tl", "3b", 0, 0, 0.5], ["Y", "18f", 0.0402, 0.2657, 0.2076], ["O", "18f", 0.0253, 0.2206, 0.4023], ["O", "18f", 0.0284, 0.1887, 0.8683]], "relaxed_in": "r²SCAN", "starting_structure": "a calculated one from the Alexandria database"}, "values": {"filled_shells": {"Tl 6s": {"electrons_per_atom": 0.8, "centre_eV": -5.28, "lower_mark_eV": -10.1, "upper_mark_eV": -4.2}, "Tl 6p": {"electrons_per_atom": 0.7, "centre_eV": -2.74, "lower_mark_eV": -3.3, "upper_mark_eV": -1.6}, "Y 4d": {"electrons_per_atom": 1.2, "centre_eV": -2.21, "lower_mark_eV": -3.9, "upper_mark_eV": -1.0}, "O 2p": {"electrons_per_atom": 4.9, "centre_eV": -1.67, "lower_mark_eV": -3.3, "upper_mark_eV": -0.5}}, "shares_within_0.3_eV_of_the_valence_band_top_percent": {"O 2p": 90, "Y 4d": 3, "the rest": 7}, "shares_within_0.3_eV_of_the_conduction_band_bottom_percent": {"Tl 6s": 31, "O 2p": 26, "Y 4d": 5, "the rest": 38}, "shares_of_the_highest_filled_state_percent": {"O 2p": 91, "Y 4d": 3, "the rest": 6}, "shares_of_the_lowest_empty_state_percent": {"Tl 6s": 28, "O 2p": 23, "Y 4d": 3, "the rest": 46}}, "ground_state": {"method": "r²SCAN", "program": "our DFT code", "energy_above_hull_meV_per_atom": 30, "magnetic_order": "none"}, "run_times": {"this_property": ["Our DFT code, r²SCAN single point with density of states (20 atoms, 4×4×4 k-mesh, 9×9×9 k-mesh for the density of states): 47 s on 16 vCPUs (Intel Xeon)."]}}